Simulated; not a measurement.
{"formula": "MgZnGa2", "space_group": "Cmcm", "property": "optical response and colour of a metal", "method": {"name": "r²SCAN", "program": "dft", "known_error": "In our tests on 21 metals, its reflectance near 633 nm missed the measured one by 4 percentage points in the median, but by 19 to 28 in copper, TiN and AuAl₂, and in an earlier test by 38 in VN."}, "notes": ["The spectrum is that of independent particles, without local fields or spin–orbit coupling. The free electrons' damping isn't calculated, but taken as 0.1 eV. The transitions between bands are smeared by 0.1 eV, and their lifetimes, which would smooth peaks and dips, are left out.", "A reflectance is a flat surface's at normal incidence, and the colour is that of its mirror reflection in daylight. They and ε are means over polarisations. The film is free-standing and has that mean ε, and the sunlight is AM1.5G. The sphere is far smaller than the wavelength, and a value for a range is a mean over photon energy.", "The lowest plasmon is taken as the first energy at which ε₁ rises through zero with an ε₂ under 2, or under 5 if that zero is sharp. The strongest peak of energy loss can lie far higher. Over 8 eV ε₁ often grazes zero, so the plasmon can be many eV wide, and another zero could have counted. Its energy hasn't been tested against measurement."], "values": {"unscreened_plasma_energy_of_free_electrons_eV": 7.13, "least_unscreened_plasma_energy_over_polarisations_eV": 6.39, "polarisation_of_plasmon_and_onset": "along b", "lowest_plasmon_eV": 13.44, "interband_onset_eV": null, "reflectance_percent": {"450 nm": 79, "550 nm": 76, "633 nm": 73, "650 nm": 72}, "permittivity_at_633_nm": {"ε1": -18, "ε2": 42}, "interband_ε2": {"0.5 eV": 68, "0.75 eV": 50, "1 eV": 43, "1.25 eV": 41, "1.5 eV": 51, "2 eV": 41, "3 eV": 16, "5 eV": 2.5}, "plasmonic_quality_−ε1/ε2_at_633_nm": 0.44, "colour_CIELAB": {"L*": 90, "a*": -2, "b*": -2, "C*": 3}, "sunlight_absorbed_by_an_opaque_piece_percent": 25, "daylight_through_a_10_nm_film_percent": 8, "width_of_hyperbolic_range_eV": 0.0, "absorption_of_a_small_sphere_in_water_um2_per_um3": {"400 to 700 nm": 5.7, "700 to 1350 nm": 3.0}, "mean_interband_ε2_from_800_to_2500_nm": 48}, "structure": {"cell": {"a": 4.14, "b": 10.229, "c": 6.619}, "sites": [["Mg", "4c", 0, 0.0661, 0.25], ["Zn", "4c", 0, 0.7816, 0.25], ["Ga", "8f", 0, 0.3761, 0.0512]], "relaxed_in": "r²SCAN", "starting_structure": "a calculated one from the Alexandria database"}, "ground_state": {"method": "r²SCAN", "program": "dft", "energy_above_hull_meV_per_atom": 56, "magnetic_order": "none"}, "notes_on_the_results": {"notes": ["The free electrons' plasma energy is 7.13 eV (6.9 along a, 8.0 along b and 6.4 along c). The plasmon is given for light polarised along b, where the crystal conducts best. With the transitions between bands, the lowest plasmon lies at 13.44 eV, where that polarisation's ε₁ rises through zero and ε₂, with the free electrons' part, is 0.23.", "Up to 8 eV, the mean ε₂ of the transitions between bands has a local peak of 54 at 1.6 eV. For light polarised along b, the ε₂ of the transitions between bands is already over 1 at 0.3 eV, the lowest energy that is looked at, so no onset is given. A clear window, in which it stays under 1 just above the plasmon, is looked for only where the plasmon lies under 5 eV.", "At 633 nm, by axis, ε is 15 + 37i along a, −31 + 31i along b and −38 + 58i along c. Depending on the polarisation, it reflects 59% along a, 80% along b and 80% along c, a contrast of 21 points.", "The absorption of a small sphere of it in water has no strong, clear peak between 0.5 and 5 eV, but rises to 54 μm² per μm³ by 5 eV. The sphere's plasmon needs ε₁ near −3.5 and a small ε₂.", "From 1.01 eV to 2.25 eV, ε₁ is negative for one polarisation and positive for another. But to count as hyperbolic it has to be larger in size than ε₂ in both, and no such range is 0.05 eV wide. Within that stretch it comes nearest at 1.88 eV, where ε is 14 + 31i along a, −34 + 32i along b and −36 + 69i along c.", "The remaining notes are on the crystal's structure and ground state.", "Another structure of this formula, one from Alexandria in space group Pnma, lies 20 meV per atom below the crystal."]}, "run_times": {"this_property": ["r²SCAN single point with independent-particle optics (8 atoms, 540 k-points, 270-point k-mesh for the optics, 92 bands, k·p interpolation between the k-points): 1.9 min on 4 vCPUs (Intel Xeon)."]}}